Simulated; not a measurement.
{"step": "CH3CH2CH* → CH3CH2C* + H*", "face": "CoSi(100)", "about": "Part of a network of reactions for the thermal atomic layer deposition of CoSi on itself. The slab was cut from the crystal at rev-vdW-DF2's lattice (a = 4.419 Å), and is 7.5 Å thick, with its lowest 50% of atoms held and Co and Si outermost. In rev-vdW-DF2 it had the lowest surface energy, by only 1 to 3%, of 29 endings of 6 low-index faces that aren't polar, each in its smallest cell, at chemical potentials midway between those of the film's equilibria with its two neighbouring solids. In rev-vdW-DF2's tests of this slab with Cl, CO and an adatom, a finer k-mesh than the energies' moved an energy of adsorption by up to 0.008 eV (0.5%), a wider cell (where the site was the same) by 0.005 eV (0.3%), and more held layers by 0.01 eV (0.7%), where the percentages are of those energies' mean size. The clean slab has no moment in rev-vdW-DF2, but r²SCAN+rVV10 has a magnetic state that is 20 meV an atom lower, which isn't used.", "method": "Plane-wave PAW DFT in our DFT code. rev-vdW-DF2 made the structures and vibrations, from starts that learned potentials proposed, and r²SCAN+rVV10, optB88-vdW and RPBE are single points on those structures. optB88-vdW is close kin to rev-vdW-DF2, so their agreement shows little, and RPBE has no dispersion, so it binds large fragments too weakly. A star marks what is adsorbed. Each fragment is alone in its cell on a clean face, where a film that grows is crowded and rough. Energies are electronic, with no zero-point energy unless they say so. The slab is Co48Si48, with its lowest 48 atoms held, in a cell of 1.17 nm² by 25 Å, with a dipole correction. Its k-mesh is 2×2 shifted for structures and 3×3 for energies, which are extrapolated from a Gaussian smearing of 0.2 eV. Each energy had a search for lower electronic states. rev-vdW-DF2's also tested for a magnet, and the other methods have spin only where it found one. Wavenumbers are with the slab held still, so by the reduced mass the stretch of a bond to one of its atoms is too low, by up to about half where that atom is much the lighter. Reactants and products are each at their lowest found, and apart, from runs that aren't among those timed here. Atoms count as bonded within 1.22 times the sum of their covalent radii plus 0.1 Å, and hollows of different stacking aren't told apart.", "search": "The learned potential PET-MAD began 18 scans and 40 guesses with the bonds half made, and refined the lowest, which it also tried at 24 other places. Another learned potential climbed from 32 copies of the lowest tops. DFT tried 4 of the lowest paths, and a lower one may exist. Moves between sites and conformers are taken to be faster than the step. One calculator jumped between all these structures, which is the likely cause of any warning on its trajectory's energy.", "known_errors": ["Against 15 barriers of small molecules on Ru, Rh, Ir and NiAl, derived from measurements (three are those of functionals that match molecular beams, one of them RPBE), the mean absolute error was 0.41 eV (46% of the mean size) in rev-vdW-DF2, 0.50 (55%) in r²SCAN+rVV10, 0.35 (39%) in optB88-vdW and 0.16 (18%) in RPBE. On average rev-vdW-DF2 put the 7 from the gas 0.56 eV (77%) too low, the 5 splittings on the surface 0.29 eV (31%) too low and the 3 recombinations 0.28 eV (22%) too high. In rev-vdW-DF2, 29 differences between them of over 0.2 eV (0.87 on average) were 58% off, and 86% had the right sign. So rev-vdW-DF2 missed our pass mark (0.2 eV and 25%, with differences under 50% off and 85% right in sign). RPBE met it. Trends between faces are barely tested. No measured case had a halogen, a precursor or a large ligand, or was on Mo or a silicide.", "A random 162 steps were searched again on PET-MAD alone, about three times as hard and from another seed. In rev-vdW-DF2 its top was over 0.1 eV lower (about 14% of a typical barrier) in 24, and that much higher in 11. Only 10 of the lower ones were converged saddles that lead to the products, and those were at most 0.5 eV lower.", "As a test of the program alone, VASP made r²SCAN+rVV10 single points on the same structures for 1099 steps of smaller fragments without spin. Its barriers differed from our DFT code's by a mean 0.004 eV (0.6% of their mean size), and by at most 0.03."], "outcome": "The top is a saddle that was converged on DFT's forces, with a negative curvature along its mode. DFT relaxations from its two sides gave the structures before and after it. Those could stop at 0.05 eV/Å, so either may be a shelf and no true minimum.", "top_above_the_reactants_eV": {"rev-vdW-DF2": 0.66, "r²SCAN+rVV10": 0.73, "optB88-vdW": 0.68, "RPBE": 0.84, "range": "0.18 eV, 25% of their mean size (0.07 eV without RPBE)"}, "reaction_energy_eV": {"rev-vdW-DF2": 0.22, "r²SCAN+rVV10": 0.18, "optB88-vdW": 0.23, "RPBE": 0.51, "range": "0.33 eV, 116% of their mean size (0.05 eV without RPBE)", "signs": "agree"}, "rates": {"about": "By transition-state theory, at kT/h over the highest in free energy of the top and the two sides, with no tunnelling, diffusion or count of equivalent paths. Where two fragments meet, a constant is per site, and is to be multiplied by both coverages. The adsorbate's atoms vibrate harmonically on a rigid slab, with imaginary modes and those under 50 cm⁻¹ raised to that, which understates the entropy of what is loosely bound.", "°C": [200, 300, 400], "forward": {"rev-vdW-DF2_zero_point_change_to_the_top_eV": -0.13, "rev-vdW-DF2_prefactor_over_the_top_at_300_°C_per_s": "1.3e+13", "log10_rate_constant_per_s": {"rev-vdW-DF2": [7.4, 8.5, 9.2], "r²SCAN+rVV10": [6.6, 7.8, 8.6], "optB88-vdW": [7.1, 8.2, 9.0], "RPBE": [5.4, 6.8, 7.8], "range": [2.0, 1.7, 1.4], "range_without_RPBE": [0.8, 0.7, 0.6]}}, "backward": {"rev-vdW-DF2_zero_point_change_to_the_top_eV": -0.03, "rev-vdW-DF2_prefactor_over_the_top_at_300_°C_per_s": "2.5e+13", "log10_rate_constant_per_s": {"rev-vdW-DF2": [9.0, 9.8, 10.4], "r²SCAN+rVV10": [7.7, 8.7, 9.5], "optB88-vdW": [8.7, 9.6, 10.2], "RPBE": [10.1, 10.8, 11.2], "range": [2.4, 2.1, 1.7], "range_without_RPBE": [1.3, 1.1, 0.9]}}}, "in_rev-vdW-DF2": {"apart": {"CH3CH2CH*": "C to 1 Co and 1 Si; C to 1 Co; H to 1 Co", "CH3CH2C*": "C to 2 Co and 2 Si", "H*": "H to 1 Co and 1 Si"}, "along_the_path": {"before": {"eV_against_the_top_on_the_structures_mesh": -0.16, "parting_C1–H2_Å": 1.21, "bonded": "C to 2 Co and 1 Si; H to 1 Co"}, "top": {"eV_against_the_top_on_the_structures_mesh": 0.0, "parting_C1–H2_Å": 1.63, "bonded": "C to 2 Co and 1 Si; H to 1 Co"}, "after": {"eV_against_the_top_on_the_structures_mesh": -0.24, "parting_C1–H2_Å": 2.61, "bonded": "C to 2 Co and 1 Si; H to 1 Co and 1 Si"}}, "at_the_top": {"bonds_to_the_slab_Å": {"C1–Si(s)": [1.84], "C1–Co(s)": [1.91, 2.13], "H2–Co(s)": [1.5]}, "own_bonds_Å": {"C1–C3": 1.51, "C3–H4": 1.11, "C3–H5": 1.11, "C3–C6": 1.53, "C6–H7": 1.12, "C6–H8": 1.1, "C6–H9": 1.1}, "bader_charge_e": -0.96, "bader_charges_e": {"C1": -0.98, "H2": -0.07, "C3": 0.08, "H4": 0.01, "H5": 0.0, "C6": 0.01, "H7": -0.03, "H8": 0.01, "H9": 0.0}, "work_function_eV": {"clean": 4.79, "with_it": 4.44}, "d_band_centre_of_the_bonded_atoms_when_clean_eV": -1.2, "largest_move_of_a_slab_atom_Å": 0.3, "wavenumbers_cm-1": "598i 92 119 155 232 259 341 382 467 595 757 915 1015 1041 1101 1224 1274 1329 1406 1417 1431 1998 2767 2897 2921 2967 3011", "structure_Å": "C1 0.00 0.00 1.04; H2 0.93 -1.26 1.50; C3 0.06 0.68 2.39; H4 0.12 -0.10 3.17; H5 1.01 1.25 2.47; C6 -1.13 1.58 2.69; H7 -1.31 2.30 1.85; H8 -0.97 2.20 3.58; H9 -2.05 0.99 2.84; Co(s) 0.28 1.14 -0.74; Si(s) -1.53 -0.30 0.06; Co(s) 0.96 -1.29 0.01"}}, "run_times": ["a search for a fragment's poses with the learned potential PET-MAD (105 atoms): 469 s on 16 vCPUs (AMD EPYC).", "a search for a step's saddles with the learned potential PET-MAD (105 atoms): 585 s on 16 vCPUs (AMD EPYC).", "rev-vdW-DF2 search for a saddle and its ends in our DFT code, with the learned potential PET-MAD choosing the steps, 2 runs (105 atoms): 748 to 774 s each on 16 vCPUs (AMD EPYC).", "rev-vdW-DF2 relaxation of a slab in our DFT code (96 atoms): 26 s on 16 vCPUs (AMD EPYC).", "rev-vdW-DF2 single point on a slab in our DFT code, with a search for lower electronic states, 3 runs (96 to 105 atoms): 18 to 551 s each on 16 vCPUs (AMD EPYC).", "r²SCAN+rVV10 single point on a slab in our DFT code, with a search for lower electronic states, 2 runs (96 to 105 atoms): 173 to 235 s each on 16 vCPUs (AMD EPYC).", "optB88-vdW single point on a slab in our DFT code, with a search for lower electronic states, 2 runs (96 to 105 atoms): 42 to 66 s each on 16 vCPUs (AMD EPYC).", "RPBE single point on a slab in our DFT code, with a search for lower electronic states, 2 runs (96 to 105 atoms): 36 to 70 s each on 16 vCPUs (AMD EPYC).", "searches for saddles and their ends with a learned potential, and not DFT (105 atoms): 22 s on one shared H100.", "rev-vdW-DF2 force constants of an adsorbate by finite differences in our DFT code, 2 runs (105 atoms): 542 to 954 s each on 16 vCPUs (AMD EPYC)."]}